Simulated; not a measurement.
{"film": "Ru", "face": "Ru(0001)", "precursor": "Ru(acac)3", "co_reactants": ["CH3CH2I", "H2"], "abbreviations": {"Hacac": "acetylacetone (enol), C5H8O2", "acac": "acetylacetonate, C5H7O2"}, "about": "A calculated cycle of thermal atomic layer deposition (ALD), in growth on one face of the film itself, so it says nothing of nucleation on another material. Its values are calculated, and use a measurement only where they say so. The precursor and the process may never have been tried, and volatility wasn't calculated. * marks an adsorbed species, (g) a gas and (s) a solid. Formulas show which atoms are joined, and no multiple bonds.", "caveat": "In rev-vdW-DF2's tests of this slab with Cl, CO and an adatom, a finer k-mesh than the energies' moved an energy of adsorption by up to 0.01 eV (0.5%), a wider cell (where the site was the same) by 0.01 eV (0.6%), and more held layers by 0.07 eV (3.3%), where the percentages are of those energies' mean size.", "series": ["Thermal ALD on Ru(0001) with CH3CH2I and then H2, in which the metal's precursor changes", "Thermal ALD on Ru(0001) from Ru(acac)3, in which the co-reactant changes", "Thermal ALD from Ru(acac)3 and CH3CH2I and then H2, in which the film or its face changes"], "conditions": "Ru(acac)3 at 10 Pa for 2 s, then CH3CH2I at 100 Pa for 10 s, then H2 at 100 Pa for 10 s, each followed by 5 s in vacuum.", "method": {"slab": "The slab was cut from the crystal at rev-vdW-DF2's lattice (a = 2.711, c = 4.276 Å), and is 6.4 Å thick, with its lowest 50% of atoms held.", "dft": "Plane-wave PAW DFT in our DFT code. Each adsorbed fragment and each step was calculated alone on a slab about 11 to 14 Å wide. Learned potentials proposed poses and paths, and rev-vdW-DF2 gave the structures and the adsorbates' harmonic vibrations. r²SCAN+rVV10, optB88-vdW and RPBE are single points on those. optB88-vdW is close kin to rev-vdW-DF2, so their agreement shows little. RPBE has no dispersion, and can leave a molecule unbound on those structures, which acts as a false barrier to its landing, so its kinetics means little for bulky precursors.", "network": "The steps were listed by rule: the loss of each ligand, the scissions of small fragments, chosen transfers of H and of ligands, and the ways to volatile products. A step outside that list may be faster. A metal complex or silane that any of our cycles doses is taken only in the pose in which it lands, even where a step makes it on the face. Some have a form that is lower by 0.2 to about 2 eV, so such a step can be far too slow. A larger ligand breaks down only by the one or two routes that a rough search with the learned potential PET-MAD found easiest, and takes H in one order. That choice matters: for one Ru precursor, adding other cycles' carbon fragments cut the growth 7 to 600 times, and the precursor's own deposition thousands of times.", "rates": "Harmonic transition-state theory, on the adsorbates' own modes less a saddle's lowest, with those under 50 cm⁻¹ raised to that, and ideal gases with their full entropy. There's no tunnelling, and equivalent paths count once. Diffusion and a molecule's landing in its adsorbed state are assumed to have no barrier. An atom joins or leaves a solid, with no barrier, as a bare adatom. On a flat face a lone one usually lies well above the solid, so the last ligand may leave more easily at a real step or island. A metal atom can also do so with one of the face's O, as at a kink, and in a further run with one halogen. Either can give etching, which may or may not be real. Where DFT's layers of a compound film's own elements, or of Al or Zn, gather into islands, atoms also pass straight between those and the solids, which can speed etching as well as growth, though a step's values are a lone adatom's. Other atoms first have to leave theirs.", "simulation": "Our own mean-field rate equations, with 15 sites a nm² and nothing fitted to measurements, ran from the clean face for up to 100 cycles. Residues can go on building up for thousands, so even a growth that isn't marked as still changing may later fall, or stop. By-products never return, one with a metal, Si or B but no C or H leaves no faster than its vapour pressure in that functional allows (where it isn't also a reactant, and the calculated solids and 100 Pa of O2 can make it up; RPBE's is often many powers of ten above the others', and can give false etching), and the face keeps its structure. In a cycle, residues stay on top and block the face, and a solid that their chemical potentials favour is only noted. The precursor was also run by itself, on the steps that all its cycles on this face share, and once more with its metal's carbides, nitrides, oxides and phosphides free to grow and one atomic layer of the film within reach. Any carbon of its own can also become graphite, with no barrier, in a third such run, and in no other. In those three its own O, and its N except on a nitride, are crowded as its other fragments are. No other solid has a surface of its own, so the model can miss the growth of an oxide that ends a real window. The cycles ended sooner only where they repeated exactly, or were very slow to integrate. Any others are marked as still changing if their deposit varied by over 5% plus 0.005 atoms a nm² in the last 30, unless they swing. A swing's mean can depend on the time steps. Bare foreign adatoms that are under 1e-20 a site name no solid, unless the face also holds islands of them, or bare carbon chains.", "crowding": "A fragment's binding weakens as in DFT's layers of it, or of one with the same two or more atoms other than H, and steeply beyond the densest, which a small cell can make too sharp for a large ligand. Any other, and NH3, is raised by the layer's spreading pressure times its van der Waals footprint, and if it's volatile by at most its binding. Any attraction in DFT's layers is left out, unless single atoms gather into islands. A gas with a calculated vapour pressure counts as volatile above 1e-4 Pa, a sharp switch that can itself start or stop the growth. Only this cycle's own layers lend their curves, so another cycle on this face may crowd the same fragment differently. A molecule that may lie on top of the layer takes almost no room, so one that evaporates slowly can pile up past a layer. A metal complex's saddle is raised as its reactants are, and any other by the mean of its two sides. There are no hydrogen bonds between unlike species, so NH3 and H2O are hindered too much. In 5678 of our rev-vdW-DF2 calculations of a fragment or a saddle in a layer of another, made after this rule was chosen, the mean rise was 0.52 eV, and 0.80 eV by this rule, whose mean error was 0.50 eV (77% of the rises' mean size). 40% of those layers were of O, CO, Cl or F, and 75% on pure metals. A full layer can jam, since a step's products need their whole size in it, which can give a false lack of growth. Growth can be very sensitive to those sizes: making one residue 7% smaller cut one cycle's a hundredfold, and giving fragments that differ only in H their own sizes, in place of one, moved some onsets by over 200 K, in several functionals alike. The model also assumes that H crowds only H, that bare metal atoms crowd only each other, that a co-reactant's own O, N, halogen, Si, B, Al or Zn species crowd only each other (but for O beside a halide or oxide precursor), and that all the rest crowd each other. In DFT's layers those groups do crowd each other. The assumption stands in for a real layer's defects and for reactions on top of it, so the groups' amounts can add up to more than a real face holds. One further run has a single group. Where a layer was calculated in two cells, and its lone fragment binds more strongly in the wider one than in the narrower, that gain is left out, as is any smaller repulsion."}, "checks_against_measurements": ["This model missed our pass mark against published processes (70% of each outcome right, and temperatures within 50 K, better than guessing their median and 75% in order). So did an earlier version, whose cases guided its changes. It ran at its own doses, on flat faces, and is fitted to no case, but wasn't built blind to any. Growth counted, self-limited or not, at any temperature that the paper tried, unless one foreign solid stayed favoured. The figures are rev-vdW-DF2's. Its new cases are too few for a pass. Of 6 processes that grew the metal, it grew it in 3, but all of those are just old cases with one more dose. In 6 that grew an oxide or a nitride, it grew no metal, but nothing else either. For 7 precursors, its temperatures of decomposition were a mean 219 K from the published ones (42% of the absolute temperature; +162 K with its sign), or 120 K (23%; +40 K) if their carbon can become graphite, against 85 K for guessing their median. Many of the published ones are only upper bounds, and one is disputed. On the old cases, which are no test of the changes, it grew the metal in 19 of the 24 that did (RPBE in 4, and rev-vdW-DF2 in 2 if every adsorbate crowds every other), and wrongly in 3 of the 11 that didn't. It was off by 78 K (16%; +58 K) in 18 lowest reported temperatures of growth, against 47 K for guessing, and by 267 K (50%; +255 K) in 8 of decomposition, or 126 K (24%; +37 K) with graphite, against 86 K. Temperatures outside 50 to 650 °C count as those ends, and without graphite 9 of the 15 precursors didn't decompose below 650 °C. Most of the processes that grew the metal burn the ligands of Ru, Rh or Ir, and none confirms the model's growth from a chloride, or of a silicide or an aluminide.", "Against the tabulated enthalpies of 26 whole reactions of 12 precursors (halides, carbonyls and RuO₄), for each molecule of precursor, the mean absolute error was 1.57 eV (47% of the mean size) in rev-vdW-DF2, 1.59 (47%) in r²SCAN+rVV10, 1.94 (57%) in optB88-vdW and 1.76 (52%) in RPBE. Every one was too far uphill in every method, so the methods' spread doesn't show this error. VASP repeated three of them in all but RPBE, and was a further 0.05 to 0.36 eV uphill (2% to 13% of the error). In rev-vdW-DF2, 93 differences between them of over 0.3 eV (5.1 on average) were 15% off, and 95% had the right sign. So rev-vdW-DF2 missed our pass mark (0.5 eV and 15%). For 3 that burn two precursors' ligands, the mean absolute error was 5.53 eV (8.9% of the mean size) in rev-vdW-DF2, 4.46 (7.1%) in r²SCAN+rVV10, 5.67 (9.1%) in optB88-vdW and 4.88 (7.8%) in RPBE. So rev-vdW-DF2 missed our pass mark (the same).", "Against 15 barriers of small molecules on Ru, Rh, Ir and NiAl, derived from measurements (three are those of functionals that match molecular beams, one of them RPBE), the mean absolute error was 0.41 eV (46% of the mean size) in rev-vdW-DF2, 0.50 (55%) in r²SCAN+rVV10, 0.35 (39%) in optB88-vdW and 0.16 (18%) in RPBE. On average rev-vdW-DF2 put the 7 from the gas 0.56 eV (77%) too low, the 5 splittings on the surface 0.29 eV (31%) too low and the 3 recombinations 0.28 eV (22%) too high. In rev-vdW-DF2, 29 differences between them of over 0.2 eV (0.87 on average) were 58% off, and 86% had the right sign. So rev-vdW-DF2 missed our pass mark (0.2 eV and 25%, with differences under 50% off and 85% right in sign). RPBE met it. Trends between faces are barely tested. No measured case had a halogen, a precursor or a large ligand, or was on Mo or a silicide.", "Against 9 binding energies of H, O and small molecules on Ru, Rh and Ir, derived from measurements, the mean absolute error was 0.33 eV (29% of the mean size) in rev-vdW-DF2, 0.49 (43%) in r²SCAN+rVV10, 0.33 (29%) in optB88-vdW and 0.29 (25%) in RPBE. In rev-vdW-DF2, all of them were too strong. RPBE's error is mostly that of NH₃ and two alkanes, which it binds too weakly or not at all. In rev-vdW-DF2, 7 differences between them of over 0.2 eV (0.61 on average) were 25% off, and 100% had the right sign. So rev-vdW-DF2 missed our pass mark (0.2 eV and 25%, with differences under 50% off and 85% right in sign). Trends between faces are barely tested. No measured case had a halogen, a precursor or a large ligand, or was on Mo or a compound."], "this_network": {"fragments": 65, "steps": {"with a saddle": 87, "with no saddle on their lowest proposed path": 2, "with an estimated top": 4, "dropped, since a fragment of theirs falls apart by itself": 2}, "layers": 12}, "how_steps_are_given": "Each functional's list is the reaction energy and the barrier (electronic, in eV), and log10 of the rate constant per second at 200, 300 and 400 °C. All are for the bare face, and count from reactants that lie apart, so crowding changes them. A rate is the constant times each reactant's coverage, and a landing's is for one site at its dose's pressure. The bonds and the prefactor are rev-vdW-DF2's, and the prefactor goes with the electronic barrier at 300 °C. The lists of fastest steps rank only scissions, chosen transfers and desorption, and not additions or most other reverse steps, which may be faster.", "cycle": {"simulation": "rev-vdW-DF2's at 300 °C", "outcome": "self-limited growth, with solid C favoured", "its last cycle's balance for each Ru atom, to two figures, without traces but with side reactions, which an endless supply of gas can make huge": "Ru(acac)3(g) + 13 CH3CH2I(g) → Ru(s) + 14 C2H4(g) + 6 CO(g) + 0.47 H2(g) + 6.7 I2(g) + 7.7 CH4(g)", "doubt": "For its gases to leave at 300 °C, the model's crowding has to weaken their binding: I2's by at least 3.2 eV. On a real face they may stay, or react in another way.", "route": "One closed route along that cycle's net flows, for one unit of Ru. Others run beside it, so its net reaction needn't be the balance. On balance this route takes up no CH3CH2I and H2.", "net": {"reaction": "Ru(acac)3(g) → Ru(s) + 15/4 C2H4(g) + 6 CO(g) + 3/2 CH4(g)", "electronic energy, and free energy at 200, 300 and 400 °C with each gas at 1 bar, in eV": {"rev-vdW-DF2": [8.27, -0.28, -1.89, -3.47], "r²SCAN+rVV10": [9.32, 0.76, -0.85, -2.43], "optB88-vdW": [8.06, -0.5, -2.11, -3.69], "RPBE": [5.44, -3.12, -4.73, -6.31]}, "agreement": "The functionals agree on the sign at 300 °C, where they differ by up to 3.88 eV, or 162% of its mean size.", "by_other_methods": {"about": "Enthalpy at 298 K, partly from measurement. The gases and the solid's free atoms are in each method, in Gaussians, with rev-vdW-DF2's vibrations. The atoms condense by their elements' measured enthalpies of sublimation (CRC Handbook, 2000), and a compound forms from its elements in rev-vdW-DF2. It has no spin–orbit coupling, whose lowering of a heavy atom would put deposition further downhill. No rate or simulation uses it. Against the tabulated enthalpies of 12 reductions of gaseous halides and oxides by H₂, the mean absolute error was 0.46 eV (20% of the mean size) in ωB97M-V, 0.55 (23%) in ωB97M(2) and 0.35 (15%) in CCSD(T). So ωB97M-V missed our pass mark (0.5 eV and 15%). On the 26 reactions by which the slabs' methods were checked, the mean absolute error was 0.72 eV (21% of the mean size) in ωB97M-V, 0.85 (25%) in ωB97M(2) and 0.32 (9.4%) in CCSD(T). On the 3 that burn ligands, the mean absolute error was 1.68 eV (2.7% of the mean size) in ωB97M-V, 1.68 (2.7%) in ωB97M(2) and 0.32 (2.1%) in CCSD(T) (on the 1 that gave a value). No scored case had Rh or Ir.", "enthalpy_at_25_°C_eV": {"ωB97M-V": 5.09, "ωB97M(2)": 5.29}}}, "doses": [{"dose": "Ru(acac)3", "sum": "Ru(acac)3(g) → Ru(s) + 6 CO(g) + 63/8 H2(g) + 15/4 CHC* + 3/2 CH*", "steps": [{"step": "Ru(acac)3(g) → Ru(acac)3*", "rev-vdW-DF2": [-3.3, 0.0, 3.6, 3.6, 3.5], "r²SCAN+rVV10": [-3.88, 0.0, 3.6, 3.6, 3.5], "optB88-vdW": [-3.23, 0.0, 3.6, 3.6, 3.5], "RPBE": [1.01, 1.01, -16.8, -15.0, -13.7]}, {"step": "Ru(acac)3* → Ru(CH3C(O)CHC(CH2)O)(acac)2* + H*", "rev-vdW-DF2": [-1.77, 0.24, 11.6, 11.9, 12.0], "r²SCAN+rVV10": [-2.25, 0.13, 12.8, 12.8, 12.8], "optB88-vdW": [-1.5, 0.34, 10.5, 10.9, 11.3], "RPBE": [-0.39, 0.28, 11.2, 11.5, 11.7], "bonds_at_the_saddle": "C–H 1.42 Å", "log10_prefactor": 14.0}, {"step": "Ru(CH3C(O)CHC(CH2)O)(acac)2* → Ru(acac)2* + CH3C(O)CHC(CH2)O*", "rev-vdW-DF2": [-0.54, 0.59, 7.0, 8.1, 8.9], "r²SCAN+rVV10": [-0.44, 0.82, 4.5, 6.1, 7.2], "optB88-vdW": [-0.43, 0.57, 7.3, 8.3, 9.1], "RPBE": [-0.67, 0.37, 9.4, 10.1, 10.6], "bonds_at_the_saddle": "Ru–O 2.77 Å", "log10_prefactor": 13.3}, {"step": "Ru(acac)2* → Ru(CH3C(O)CHC(CH2)O)(acac)* + H*", "rev-vdW-DF2": [-0.67, 0.23, 11.9, 12.1, 12.3], "r²SCAN+rVV10": [-0.81, 0.16, 12.7, 12.8, 12.9], "optB88-vdW": [-0.61, 0.32, 11.0, 11.3, 11.6], "RPBE": [-0.55, 0.34, 10.7, 11.1, 11.4], "bonds_at_the_saddle": "C–H 1.40 Å", "log10_prefactor": 14.1}, {"step": "Ru(CH3C(O)CHC(CH2)O)(acac)* → Ru(acac)* + CH3C(O)CHC(CH2)O*", "note": "Its top is the highest of several saddles.", "rev-vdW-DF2": [0.34, 1.27, 0.2, 2.5, 4.1], "r²SCAN+rVV10": [0.42, 1.4, -1.2, 1.3, 3.1], "optB88-vdW": [0.26, 1.33, -0.4, 2.0, 3.7], "RPBE": [-0.86, 1.04, 2.6, 4.5, 5.8], "bonds_at_the_saddle": "Ru–O 2.94 Å", "log10_prefactor": 13.6}, {"step": "Ru(acac)* → Ru(CH3C(O)CHC(CH2)O)* + H*", "rev-vdW-DF2": [-0.72, 0.23, 10.7, 10.9, 11.0], "r²SCAN+rVV10": [-0.91, 0.08, 12.4, 12.2, 12.1], "optB88-vdW": [-0.56, 0.43, 8.6, 9.2, 9.5], "RPBE": [0.11, 1.06, 1.9, 3.6, 4.8], "bonds_at_the_saddle": "C–H 1.39 Å", "log10_prefactor": 12.9}, {"step": "Ru(CH3C(O)CHC(CH2)O)* → Ru* + CH3C(O)CHC(CH2)O*", "rev-vdW-DF2": [-0.05, 0.51, 7.1, 8.0, 8.7], "r²SCAN+rVV10": [-0.1, 0.51, 7.1, 8.0, 8.7], "optB88-vdW": [0.04, 0.51, 7.1, 8.0, 8.7], "RPBE": [0.18, 0.55, 6.7, 7.7, 8.4], "bonds_at_the_saddle": "Ru–O 2.33 Å", "log10_prefactor": 12.5}, {"step": "CH3C(O)CHC(CH2)O* → CH2C(O)CHC(CH2)O* + H*", "times": "3", "rev-vdW-DF2": [-0.6, 0.17, 11.9, 12.1, 12.2], "r²SCAN+rVV10": [-0.65, 0.18, 11.8, 12.0, 12.1], "optB88-vdW": [-0.53, 0.25, 11.0, 11.3, 11.5], "RPBE": [-0.47, 0.27, 10.9, 11.2, 11.4], "bonds_at_the_saddle": "C–H 1.44 Å", "log10_prefactor": 13.5}, {"step": "CH2C(O)CHC(CH2)O* → CH2C(O)CHC(CH)O* + H*", "times": "3", "rev-vdW-DF2": [0.43, 0.96, 4.6, 6.2, 7.2], "r²SCAN+rVV10": [0.42, 0.98, 4.4, 6.0, 7.1], "optB88-vdW": [0.56, 1.09, 3.3, 5.0, 6.3], "RPBE": [0.59, 1.13, 2.9, 4.7, 6.0], "bonds_at_the_saddle": "C–H 1.65 Å", "log10_prefactor": 14.6}, {"step": "CH2C(O)CHC(CH)O* → CH2C(O)CHC(C)O* + H*", "times": "3", "rev-vdW-DF2": [-0.2, 0.45, 9.4, 10.1, 10.6], "r²SCAN+rVV10": [-0.29, 0.41, 9.9, 10.5, 10.9], "optB88-vdW": [-0.16, 0.5, 8.9, 9.7, 10.2], "RPBE": [-0.2, 0.45, 9.4, 10.1, 10.5], "bonds_at_the_saddle": "C–H 1.62 Å", "log10_prefactor": 14.0}, {"step": "CH2C(O)CHC(C)O* → CH2C(CH)O* + CCO*", "times": "3", "rev-vdW-DF2": [0.13, 0.92, 5.1, 6.7, 7.9], "r²SCAN+rVV10": [0.21, 1.06, 3.6, 5.5, 6.9], "optB88-vdW": [0.12, 0.91, 5.2, 6.8, 8.0], "RPBE": [-0.25, 0.66, 7.9, 9.1, 9.9], "bonds_at_the_saddle": "C–C 1.93 Å", "log10_prefactor": 14.9}, {"step": "CH2C(CH)O* → CH2C(C)O* + H*", "times": "3", "rev-vdW-DF2": [-0.27, 0.37, 10.2, 10.7, 11.1], "r²SCAN+rVV10": [-0.33, 0.36, 10.3, 10.8, 11.2], "optB88-vdW": [-0.23, 0.41, 9.7, 10.3, 10.8], "RPBE": [-0.22, 0.41, 9.7, 10.3, 10.8], "bonds_at_the_saddle": "C–H 1.61 Å", "log10_prefactor": 14.0}, {"step": "CH2C(C)O* → CCO* + CH2*", "times": "3", "rev-vdW-DF2": [-0.27, 0.54, 8.8, 9.7, 10.3], "r²SCAN+rVV10": [-0.24, 0.63, 7.9, 9.0, 9.7], "optB88-vdW": [-0.24, 0.61, 8.1, 9.1, 9.8], "RPBE": [-0.49, 0.41, 10.3, 10.9, 11.3], "bonds_at_the_saddle": "C–C 1.91 Å", "log10_prefactor": 14.5}, {"step": "CCO* → CO* + C*", "times": "6", "rev-vdW-DF2": [-0.63, 0.38, 9.0, 9.6, 10.0], "r²SCAN+rVV10": [-0.81, 0.31, 9.7, 10.2, 10.6], "optB88-vdW": [-0.62, 0.43, 8.4, 9.2, 9.7], "RPBE": [-0.59, 0.44, 8.4, 9.1, 9.6], "bonds_at_the_saddle": "C–C 1.76 Å", "log10_prefactor": 13.0}, {"step": "CO* → CO(g)", "times": "6", "rev-vdW-DF2": [2.03, 2.03, -5.3, -1.7, 0.8], "r²SCAN+rVV10": [2.22, 2.22, -7.3, -3.4, -0.6], "optB88-vdW": [1.99, 1.99, -4.8, -1.3, 1.1], "RPBE": [1.65, 1.65, -1.2, 1.7, 3.7], "log10_prefactor": 16.2}, {"step": "CH2* → CH* + H*", "times": "3", "rev-vdW-DF2": [-0.59, 0.07, 12.9, 12.9, 13.0], "r²SCAN+rVV10": [-0.65, 0.06, 13.0, 13.0, 13.0], "optB88-vdW": [-0.57, 0.08, 12.7, 12.8, 12.8], "RPBE": [-0.55, 0.07, 12.8, 12.9, 12.9], "bonds_at_the_saddle": "C–H 1.50 Å", "log10_prefactor": 13.5}, {"step": "C* + H* → CH*", "times": "9/4", "rev-vdW-DF2": [-0.05, 0.79, 4.9, 6.4, 7.5], "r²SCAN+rVV10": [0.04, 0.86, 4.2, 5.8, 7.0], "optB88-vdW": [-0.11, 0.79, 5.0, 6.4, 7.5], "RPBE": [-0.12, 0.78, 5.1, 6.6, 7.6], "bonds_at_the_saddle": "C–H 1.62 Å", "log10_prefactor": 13.4}, {"step": "CH* + C* → CHC*", "times": "15/4", "rev-vdW-DF2": [0.3, 1.35, -1.4, 1.1, 2.9], "r²SCAN+rVV10": [0.41, 1.48, -2.8, 0.0, 1.9], "optB88-vdW": [0.32, 1.36, -1.5, 1.1, 2.8], "RPBE": [0.26, 1.31, -0.9, 1.5, 3.2], "bonds_at_the_saddle": "C–C 2.12 Å", "log10_prefactor": 13.0}, {"step": "2 H* → H2*, with no saddle by assumption", "times": "63/8", "note": "Many starts of H2* fell apart as they relaxed on the learned potential PET-MAD, so the simulation lets it split and rejoin with no saddle, beside any path that has one. DFT didn't test that.", "reaction_energy_eV": {"rev-vdW-DF2": 0.71, "r²SCAN+rVV10": 0.77, "optB88-vdW": 0.67, "RPBE": 0.66}}, {"step": "H2* → H2(g)", "times": "63/8", "rev-vdW-DF2": [0.52, 0.52, 9.1, 9.9, 10.5], "r²SCAN+rVV10": [0.69, 0.69, 7.3, 8.5, 9.3], "optB88-vdW": [0.44, 0.44, 9.9, 10.6, 11.1], "RPBE": [0.28, 0.28, 11.6, 12.0, 12.3], "log10_prefactor": 14.5}, {"step": "Ru* → Ru(s)", "reaction_energy_eV": {"rev-vdW-DF2": -1.34, "r²SCAN+rVV10": -1.37, "optB88-vdW": -1.26, "RPBE": -1.24}}]}, {"dose": "H2", "sum": "63/8 H2(g) + 15/4 CHC* + 3/2 CH* → 15/4 C2H4(g) + 3/2 CH4(g)", "steps": [{"step": "H2(g) → H2*", "times": "63/8", "rev-vdW-DF2": [-0.52, 0.0, 5.8, 5.7, 5.7], "r²SCAN+rVV10": [-0.69, 0.0, 5.8, 5.7, 5.7], "optB88-vdW": [-0.44, 0.0, 5.8, 5.7, 5.7], "RPBE": [-0.28, 0.0, 5.8, 5.7, 5.7]}, {"step": "H2* → 2 H*, with no saddle by assumption", "times": "63/8", "note": "Many starts of H2* fell apart as they relaxed on the learned potential PET-MAD, so the simulation lets it split and rejoin with no saddle, beside any path that has one. DFT didn't test that.", "reaction_energy_eV": {"rev-vdW-DF2": -0.71, "r²SCAN+rVV10": -0.77, "optB88-vdW": -0.67, "RPBE": -0.66}}, {"step": "CHC* + H* → CH2C*", "times": "15/4", "rev-vdW-DF2": [0.1, 0.9, 3.8, 5.4, 6.6], "r²SCAN+rVV10": [0.18, 0.94, 3.3, 5.1, 6.3], "optB88-vdW": [-0.03, 0.91, 3.7, 5.4, 6.6], "RPBE": [-0.05, 0.89, 3.9, 5.6, 6.8], "bonds_at_the_saddle": "C–H 1.48 Å", "log10_prefactor": 13.4}, {"step": "CH2C* + H* → CH2CH*", "times": "15/4", "rev-vdW-DF2": [0.52, 0.62, 6.5, 7.7, 8.5], "r²SCAN+rVV10": [0.57, 0.66, 6.1, 7.3, 8.2], "optB88-vdW": [0.5, 0.62, 6.5, 7.7, 8.5], "RPBE": [0.49, 0.6, 6.7, 7.8, 8.6], "bonds_at_the_saddle": "C–H 1.52 Å", "log10_prefactor": 13.1}, {"step": "CH2CH* + H* → C2H4*", "times": "15/4", "rev-vdW-DF2": [0.31, 0.59, 6.7, 7.9, 8.7], "r²SCAN+rVV10": [0.35, 0.62, 6.4, 7.6, 8.4], "optB88-vdW": [0.27, 0.59, 6.7, 7.9, 8.7], "RPBE": [0.28, 0.58, 6.8, 8.0, 8.7], "bonds_at_the_saddle": "C–H 1.57 Å", "log10_prefactor": 13.1}, {"step": "C2H4* → C2H4(g)", "times": "15/4", "rev-vdW-DF2": [1.45, 1.45, 1.4, 4.1, 6.0], "r²SCAN+rVV10": [1.72, 1.72, -1.5, 1.7, 3.9], "optB88-vdW": [1.28, 1.28, 3.3, 5.6, 7.3], "RPBE": [0.53, 0.53, 11.2, 12.2, 12.9], "log10_prefactor": 16.9}, {"step": "CH* + H* → CH2*", "times": "3/2", "rev-vdW-DF2": [0.59, 0.66, 6.1, 7.4, 8.2], "r²SCAN+rVV10": [0.65, 0.71, 5.5, 6.9, 7.8], "optB88-vdW": [0.57, 0.66, 6.1, 7.4, 8.2], "RPBE": [0.55, 0.62, 6.5, 7.7, 8.5], "bonds_at_the_saddle": "C–H 1.50 Å", "log10_prefactor": 13.1}, {"step": "CH2* + H* → CH3*", "times": "3/2", "rev-vdW-DF2": [0.19, 0.63, 6.2, 7.4, 8.3], "r²SCAN+rVV10": [0.24, 0.67, 5.7, 7.0, 7.9], "optB88-vdW": [0.13, 0.62, 6.3, 7.5, 8.4], "RPBE": [0.12, 0.6, 6.5, 7.7, 8.5], "bonds_at_the_saddle": "C–H 1.59 Å", "log10_prefactor": 12.9}, {"step": "CH3* + H* → CH4*", "times": "3/2", "rev-vdW-DF2": [0.52, 1.16, 1.8, 4.1, 5.7], "r²SCAN+rVV10": [0.67, 1.28, 0.6, 3.1, 4.8], "optB88-vdW": [0.31, 1.06, 2.9, 5.0, 6.5], "RPBE": [-0.01, 0.96, 4.0, 5.9, 7.2], "bonds_at_the_saddle": "C–H 1.56 Å", "log10_prefactor": 14.3}, {"step": "CH4* → CH4(g)", "times": "3/2", "rev-vdW-DF2": [0.13, 0.13, 11.4, 11.4, 11.4], "r²SCAN+rVV10": [0.18, 0.18, 10.8, 10.9, 11.0], "optB88-vdW": [0.16, 0.16, 10.9, 11.1, 11.1], "RPBE": [-0.11, 0.0, 13.0, 13.1, 13.1], "log10_prefactor": 12.5}]}]}, "competing_reactions": {"fastest_steps_of_each_reactant_and_ligand": {"Ru(acac)3*": [{"step": "Ru(acac)3* → Ru(CH3C(O)CHC(CH2)O)(acac)2* + H*", "values": "as above"}, {"step": "Ru(acac)3* → Ru(acac)2* + acac*", "note": "Its top is the highest of several saddles.", "rev-vdW-DF2": [-1.77, 0.41, 8.1, 8.9, 9.5], "r²SCAN+rVV10": [-1.97, 0.45, 7.7, 8.6, 9.2], "optB88-vdW": [-1.48, 0.37, 8.5, 9.3, 9.8], "RPBE": [-0.64, 0.32, 9.1, 9.8, 10.2], "bonds_at_the_saddle": "Ru–O 2.08 Å", "log10_prefactor": 12.5}, {"step": "Ru(acac)3* + H* → Ru(acac)2* + Hacac*", "note": "Its top isn't a converged saddle, but is held where a learned potential's was.", "rev-vdW-DF2": [-1.18, 1.11, 1.6, 3.7, 5.1], "r²SCAN+rVV10": [-1.3, 1.11, 1.7, 3.7, 5.2], "optB88-vdW": [-0.93, 1.08, 1.9, 3.9, 5.3], "RPBE": [-0.16, 0.96, 3.2, 5.0, 6.3], "log10_prefactor": 13.4}, {"step": "Ru(acac)3* → Ru(acac)3(g)", "rev-vdW-DF2": [3.3, 3.3, -12.5, -6.3, -1.9], "r²SCAN+rVV10": [3.88, 3.88, -18.7, -11.4, -6.3], "optB88-vdW": [3.23, 3.23, -11.8, -5.7, -1.4], "RPBE": [-1.01, 0.0, 13.0, 13.1, 13.1], "log10_prefactor": 22.7}], "CH3CH2I*": [{"step": "CH3CH2I* → C2H5* + I*", "note": "In DFT further bonds parted beyond its top.", "rev-vdW-DF2": [-1.63, 0.1, 12.6, 12.7, 12.8], "r²SCAN+rVV10": [-1.84, 0.13, 12.3, 12.5, 12.6], "optB88-vdW": [-1.51, 0.11, 12.5, 12.7, 12.7], "RPBE": [-1.32, 0.16, 12.0, 12.2, 12.4], "bonds_at_the_saddle": "C–I 2.59 Å", "log10_prefactor": 13.6}, {"step": "CH3CH2I* → C2H4* + H* + I*", "note": "In DFT further bonds parted beyond its top. No minimum was found for CH2CH2I*, whose pieces stand for it.", "rev-vdW-DF2": [-2.09, 0.1, 12.6, 12.7, 12.8], "r²SCAN+rVV10": [-2.39, 0.13, 12.3, 12.5, 12.6], "optB88-vdW": [-1.86, 0.11, 12.5, 12.6, 12.7], "RPBE": [-1.54, 0.17, 12.0, 12.2, 12.3], "bonds_at_the_saddle": "C–H 1.17 Å", "log10_prefactor": 13.6}, {"step": "CH3CH2I* → CH3CH2I(g)", "rev-vdW-DF2": [1.43, 1.43, 1.5, 4.0, 5.7], "r²SCAN+rVV10": [1.64, 1.64, -0.8, 2.1, 4.1], "optB88-vdW": [1.4, 1.4, 1.8, 4.3, 6.0], "RPBE": [0.44, 0.44, 12.0, 12.7, 13.1], "log10_prefactor": 16.6}], "H2*": [{"step": "H2* → 2 H*", "rev-vdW-DF2": [-0.71, 0.04, 13.0, 13.1, 13.1], "r²SCAN+rVV10": [-0.77, 0.02, 13.0, 13.1, 13.1], "optB88-vdW": [-0.67, 0.05, 13.0, 13.1, 13.1], "RPBE": [-0.66, 0.04, 13.0, 13.1, 13.1], "bonds_at_the_saddle": "H–H 1.18 Å", "log10_prefactor": 13.4}, {"step": "H2* → H2(g)", "values": "as above"}], "acac*": [{"step": "acac* → CH3C(O)CHC(CH2)O* + H*", "rev-vdW-DF2": [-0.54, 0.24, 12.0, 12.2, 12.4], "r²SCAN+rVV10": [-0.72, 0.12, 13.0, 13.1, 13.1], "optB88-vdW": [-0.45, 0.34, 11.0, 11.4, 11.7], "RPBE": [-0.41, 0.34, 11.0, 11.4, 11.7], "bonds_at_the_saddle": "C–H 1.43 Å", "log10_prefactor": 14.4}]}, "the_precursor_alone": {"about": "One dose and purge of the precursor on the clean face at 400 °C, in rev-vdW-DF2's simulation.", "gases_given_off_less_taken_up_per_nm2": {"H2(g)": 8.9, "CO(g)": 5.1, "Ru(acac)3(g)": -0.85}, "left_on_each_nm2": {"C2*": 2.9, "C*": 1.8}, "one_of_its_routes": "Ru(acac)3(g) → Ru(s) + 6 CO(g) + 21/2 H2(g) + 3 C2* + 3 C*", "steps": [{"step": "Ru(acac)3(g) → Ru(acac)3*", "values": "as above"}, {"step": "Ru(acac)3* → Ru(CH3C(O)CHC(CH2)O)(acac)2* + H*", "values": "as above"}, {"step": "Ru(CH3C(O)CHC(CH2)O)(acac)2* → Ru(acac)2* + CH3C(O)CHC(CH2)O*", "values": "as above"}, {"step": "Ru(acac)2* → Ru(CH3C(O)CHC(CH2)O)(acac)* + H*", "values": "as above"}, {"step": "Ru(CH3C(O)CHC(CH2)O)(acac)* → Ru(acac)* + CH3C(O)CHC(CH2)O*", "values": "as above"}, {"step": "Ru(acac)* → Ru(CH3C(O)CHC(CH2)O)* + H*", "values": "as above"}, {"step": "Ru(CH3C(O)CHC(CH2)O)* → Ru* + CH3C(O)CHC(CH2)O*", "values": "as above"}, {"step": "CH3C(O)CHC(CH2)O* → CH2C(O)CHC(CH2)O* + H*", "times": "3", "values": "as above"}, {"step": "CH2C(O)CHC(CH2)O* → CH2C(O)CHC(CH)O* + H*", "times": "3", "values": "as above"}, {"step": "CH2C(O)CHC(CH)O* → CH2C(O)CHC(C)O* + H*", "times": "3", "values": "as above"}, {"step": "CH2C(O)CHC(C)O* → CH2C(CH)O* + CCO*", "times": "3", "values": "as above"}, {"step": "CH2C(CH)O* → CH2C(C)O* + H*", "times": "3", "values": "as above"}, {"step": "CH2C(C)O* → CCO* + CH2*", "times": "3", "values": "as above"}, {"step": "CCO* → CO* + C*", "times": "6", "values": "as above"}, {"step": "CO* → CO(g)", "times": "6", "values": "as above"}, {"step": "CH2* → CH* + H*", "times": "3", "values": "as above"}, {"step": "CH* + C* → CHC*", "times": "3", "values": "as above"}, {"step": "CHC* → C2* + H*", "times": "3", "rev-vdW-DF2": [0.48, 1.31, 0.7, 2.9, 4.5], "r²SCAN+rVV10": [0.42, 1.31, 0.7, 2.9, 4.5], "optB88-vdW": [0.52, 1.35, 0.3, 2.6, 4.2], "RPBE": [0.55, 1.37, 0.0, 2.4, 4.0], "bonds_at_the_saddle": "C–H 1.60 Å", "log10_prefactor": 14.4}, {"step": "2 H* → H2*, with no saddle by assumption", "times": "21/2", "values": "as above"}, {"step": "H2* → H2(g)", "times": "21/2", "values": "as above"}, {"step": "Ru* → Ru(s)", "values": "as above"}]}, "by_thermodynamics": {"about": "Each reactant's most favourable overall reaction by itself or with the film, whatever its rate, among the calculated solids and this network's gases, by rev-vdW-DF2's free energy at 300 °C.", "Ru(acac)3": {"reaction": "Ru(acac)3(g) → Ru(s) + 27/4 C(s) + 3 CO2(g) + 21/4 CH4(g)", "electronic energy, and free energy at 200, 300 and 400 °C with each gas at 1 bar, in eV": {"rev-vdW-DF2": [-4.47, -9.47, -10.4, -11.32], "r²SCAN+rVV10": [-4.12, -9.11, -10.05, -10.97], "optB88-vdW": [-4.3, -9.3, -10.24, -11.15], "RPBE": [-5.27, -10.27, -11.2, -12.12]}, "agreement": "The functionals agree on the sign at 300 °C, where they differ by up to 1.15 eV, or 11% of its mean size."}, "CH3CH2I": {"reaction": "CH3CH2I(g) → C(s) + CH4(g) + HI(g)", "electronic energy, and free energy at 200, 300 and 400 °C with each gas at 1 bar, in eV": {"rev-vdW-DF2": [-0.24, -0.93, -1.03, -1.14], "r²SCAN+rVV10": [-0.23, -0.91, -1.02, -1.12], "optB88-vdW": [-0.24, -0.92, -1.03, -1.14], "RPBE": [-0.18, -0.86, -0.97, -1.08]}, "agreement": "The functionals agree on the sign at 300 °C, where they differ by up to 0.06 eV, or 6% of its mean size."}, "H2": "none"}, "decomposition_in_the_gas": {"method": "Single points in Gaussian bases in our DFT code, on PBE0-D3(BJ) structures, for the single steps that a search with the learned potential OrbMol-v2 found likeliest. Saddles have transition-state theory's rates, and bonds that break without one a ceiling, from rejoining at every collision. The rates are for 10 Pa of the vapour in 100 Pa of N2, and are forward ones alone, so less is lost where the products rejoin. Surfaces, chains and routes of several steps aren't counted, and can be far faster. Against 5 measured rates of silanes' and aluminium alkyls' eliminations at high pressure, the rates were off by a mean factor of 18.1 in ωB97M-V, 19.8 in PBE0-D3(BJ) and 86.0 in r²SCAN-D4. As free-energy barriers, in ωB97M-V, 8 differences between them of over 0.2 eV (0.68 on average) were 29% off, and 100% had the right sign. So ωB97M-V missed our pass mark (tenfold, with differences under 50% off and 85% right in sign). No transition metal's rate was checked, nor the slowing at low pressure. These rates aren't in the simulation.", "Ru(acac)3": {"fastest_at_400_°C": "Ru(acac)3 → Ru(CH3C(O)CHCO)(acac)2 + CH3", "log10 of a ceiling on the calculated channels' forward rate per second at 200, 300 and 400 °C": {"ωB97M-V": [-11.2, -6.0, -2.2], "PBE0-D3(BJ)": [-10.8, -5.5, -1.7], "r²SCAN-D4": [-7.6, -3.1, 0.1], "ωB97M(2)": [-9.3, -4.5, -1.1]}}, "CH3CH2I": {"fastest_at_400_°C": "CH3CH2I → C2H5 + I", "log10 of a ceiling on the calculated channels' forward rate per second at 200, 300 and 400 °C": {"ωB97M-V": [-9.1, -5.1, -2.4], "PBE0-D3(BJ)": [-9.4, -5.3, -2.5], "r²SCAN-D4": [-8.0, -4.2, -1.5], "ωB97M(2)": [-10.2, -6.0, -3.1], "CCSD(T)": [-10.0, -5.8, -3.0]}}, "H2": {"fastest_at_400_°C": "H2 → 2 H", "log10 of a ceiling on the calculated channels' forward rate per second at 200, 300 and 400 °C": {"ωB97M-V": [-39.8, -31.6, -25.8], "PBE0-D3(BJ)": [-38.0, -30.1, -24.5], "r²SCAN-D4": [-39.4, -31.3, -25.6], "ωB97M(2)": [-39.8, -31.6, -25.8], "CCSD(T)": [-40.2, -31.9, -26.1]}}}}, "simulated_growth": {"about": "Simulated every 25 °C. Growth is the metal's atoms a nm² in the last cycle, and counts from 0.15. It's unlimited, as in chemical vapour deposition, if it's over 30 or if a dose of the precursor by itself still deposits over a quarter as much after 200 to 1,900 s of it, on the shared steps, which lack any traps or routes that this cycle's add. That deposit may then still be changing, by tenfold or more. What one reactant deposits otherwise is named at about that share, and etching is a net loss of the metal. Such rates assume an endless supply of gas. Self-limited growth needn't be saturated, since the cycle may clear the residues that stop a reactant by itself. A window is where growth is self-limited, the metal's share of the deposit is within 9 at.% of the film's, the precursor doesn't go on depositing with its residues, and no foreign solid is named. One is named only if it's favoured at the end of every dose (in unlimited growth, of the precursor's), among the elements and the incomplete set of compounds, nearly all binary, that were calculated. The face also has to hold over one atom a nm² of each of its foreign elements, even if only in whole ligands, so a solid may be favoured within a window too. Of several, the one that gains most for each of its atoms is named, though another may be more stable. Wherever growth passed those tests as self-limited, up to five cycles were also run with the precursor's dose 100 times as long, and likewise with that of any co-reactant with Al or Zn. The precursor's part of a deposit is its metal, and that co-reactant's is all the rest. Unless that part was then under 4.5 atoms a nm², or under 7.5 times the usual growth, whole runs followed with the dose 10 and 100 times as long, and one that swings gives its mean. A rise from one length to the next is steep if each usual dose's length adds over 0.15 atoms a nm², and over a quarter of the usual growth. Growth doesn't count as self-limited where that part passes 45 atoms a nm² (80 for the precursor on a metal, with a co-reactant of Si or B, or with one of Al or Zn where the precursor alone deposits under 0.15) with or after a steep rise, even if it then levels off. Where the hundredfold dose gave under 45, but over 13.5 and over 22.5 times the usual growth, a dose 1,000 times as long was run too, which counts only if its own rise is steep. All those runs start from the clean face, which a longer dose can poison sooner, so a rise can be missed. The amounts are given up to 400 °C, and not for the further runs. All four functionals put every checked deposition from a halide, a carbonyl or RuO4 too far uphill, by about half of its enthalpy's mean size, so a lack of growth, or etching, may be false even where they agree.", "doubt": "The precursor's carbon has no sink in the model's main runs, so any that stays shuts the face, and limits the growth by assumption. A lack of deposition by the precursor alone, or a window's upper end, is therefore no sign that it's stable. In the other limit, if its carbon can also become graphite with no barrier, which may be too easy, the precursor alone first goes on depositing at 175 °C in rev-vdW-DF2. Only bare C atoms and chains become graphite, so any other fragments can jam the face, and delay that by over 100 K.", "rev-vdW-DF2": {"outcomes": {"50 to 175 °C": "no growth of Ru, with solid C favoured", "200 to 650 °C": "self-limited growth, with solid C favoured"}, "°C": [100, 150, 200, 250, 300, 350, 400], "Ru in a cycle": [0.0071, 0.028, 0.23, 0.28, 0.26, 0.32, 0.36], "Ru from the precursor alone, with no sink for its carbon": [0, 0, 0, 0, 0, 0, 0], "Ru from the precursor alone, if its residues can form solids, and its carbon graphite, with no barrier": [0, 0.025, 0.96, 15, 150, 1100, 6000], "C left in broken ligands by its first dose": [9.2, 10, 16, 13, 11, 9.0, 7.7], "at_175_°C_where_the_cycles_give_no_growth": {"left_on_each_nm2": {"CH*": 8.2, "I*": 6.9, "CCO*": 0.99, "CHC*": 0.91}, "most_limiting_step": "CH3* + H* → CH4*, in the dose and purge of H2. Its barrier on the bare face is 1.16 eV. Made ten times faster both ways, it raises the growth a few cycles later from 0.13 to 0.25, the most of 24 tried that pile up no residue. Over the last 20 of 200 more cycles the mean growth is 0.25 with that haste, and 0.13 without."}}, "r²SCAN+rVV10": {"outcomes": {"50 to 175 °C": "no growth of Ru, with solid C favoured", "200 to 275 °C": "self-limited growth, with solid C favoured", "300 to 650 °C": "self-limited growth"}, "°C": [100, 150, 200, 250, 300, 350, 400], "Ru in a cycle": [0, 0.037, 0.28, 0.66, 0.94, 1.0, 1.0], "Ru from the precursor alone, with no sink for its carbon": [0, 0.0057, 0, 0, 0, 0, 0], "Ru from the precursor alone, if its residues can form solids, and its carbon graphite, with no barrier": [0, 0.0072, 0.12, 2.3, 28, 240, 1400], "C left in broken ligands by its first dose": [9.2, 9.1, 10, 15, 12, 12, 11], "at_175_°C_where_the_cycles_give_no_growth": {"left_on_each_nm2": {"I*": 6.9, "CH*": 5.5, "H*": 3.4, "CO*": 1.2}}}, "optB88-vdW": {"outcomes": {"50 to 175 °C": "no growth of Ru, with solid C favoured", "200 to 650 °C": "self-limited growth, with solid C favoured"}, "°C": [100, 150, 200, 250, 300, 350, 400], "Ru in a cycle": [0, 0.049, 0.22, 0.16, 0.4, 0.49, 0.43], "Ru from the precursor alone, with no sink for its carbon": [0, 0.013, 0, 0, 0, 0, 0], "Ru from the precursor alone, if its residues can form solids, and its carbon graphite, with no barrier": [0, 0.043, 1.3, 14, 160, 1000, 5100], "C left in broken ligands by its first dose": [9.1, 9.3, 13, 11, 9.2, 8.0, 7.0], "at_175_°C_where_the_cycles_give_no_growth": {"left_on_each_nm2": {"I*": 6.9, "CH*": 6.2, "CHC*": 1.3, "CCO*": 1.0}, "most_limiting_step": "CH3* + H* → CH4*, in the dose and purge of H2. Its barrier on the bare face is 1.06 eV. Made ten times faster both ways, it raises the growth a few cycles later from 0.14 to 0.32, the most of 26 tried that pile up no residue. Over the last 20 of 200 more cycles the mean growth is 0.32 with that haste, and 0.14 without."}}, "RPBE": {"outcomes": {"50 to 625 °C": "no growth of Ru, with solid C favoured", "650 °C": "no growth of Ru"}, "°C": [100, 150, 200, 250, 300, 350, 400], "Ru in a cycle": [0, 0, 0, 0, 0, 0, 0], "Ru from the precursor alone, with no sink for its carbon": [0, 0, 0, 0, 0, 0, 0], "Ru from the precursor alone, if its residues can form solids, and its carbon graphite, with no barrier": [0, 0, 0, 0, 0, 0, 0], "C left in broken ligands by its first dose": [0, 0, 0, 0, 0, 0, 0], "at_400_°C_where_the_cycles_give_no_growth": {"left_on_each_nm2": {"I*": 4.4, "C*": 2.7}}}, "rev-vdW-DF2, if every adsorbate crowds every other": {"50 to 225 °C": "no growth of Ru, with solid C favoured", "250 to 525 °C": "no growth of Ru", "550 to 650 °C": "self-limited growth, with solid C favoured"}, "rev-vdW-DF2, if a metal atom can join or leave the film with one halogen, as at a kink": {"50 to 175 °C": "no growth of Ru, with solid C favoured", "200 to 650 °C": "self-limited growth, with solid C favoured"}}, "one_simulated_cycle": {"about": "Cycle 5 of rev-vdW-DF2's simulation at 300 °C, on each nm². Only the largest amounts are given.", "doses": [{"dose": "Ru(acac)3", "gases_given_off_less_taken_up": {"H2(g)": 2.2, "CO(g)": 1.6, "Ru(acac)3(g)": -0.26}, "left_after_its_purge": {"I*": 6.9, "CHC*": 2.1, "C2*": 1.8, "CH*": 1.4, "C*": 1.0}}, {"dose": "CH3CH2I", "gases_given_off_less_taken_up": {"CH3CH2I(g)": -3.5, "H2(g)": 3.1, "C2H4(g)": 2.7, "I2(g)": 1.8}, "left_after_its_purge": {"I*": 6.9, "C2*": 2.5, "CHC*": 2.5, "CH*": 1.7, "C*": 0.25}}, {"dose": "H2", "gases_given_off_less_taken_up": {"H2(g)": -5.2, "CH4(g)": 2.0, "C2H4(g)": 0.98}, "left_after_its_purge": {"I*": 6.9, "C2*": 1.5, "CHC*": 1.4, "C*": 1.1, "CH*": 0.95}}]}, "simulated_window_up_to_400_°C": {"rev-vdW-DF2": "none", "r²SCAN+rVV10": "300 to 400 °C", "optB88-vdW": "none", "RPBE": "none", "agreement": "The functionals disagree on whether there is one.", "rev-vdW-DF2, if every adsorbate crowds every other": "none", "rev-vdW-DF2, if a metal atom can join or leave the film with one halogen, as at a kink": "none", "what the precursor's own deposition leaves of each window if its carbon can also become graphite with no barrier": {"r²SCAN+rVV10": "none"}, "self-limited growth, without the window's other conditions": {"rev-vdW-DF2": "200 to 400 °C", "r²SCAN+rVV10": "200 to 400 °C", "optB88-vdW": "200 to 400 °C", "RPBE": "none"}}}